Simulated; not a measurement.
{"formula": "MnScO3", "space_group": "P6_3cm", "property": "orbital make-up of the electronic states", "method": {"name": "r²SCAN+U (U = 1.7 eV on Mn), with Löwdin's projections of the states", "program": "our DFT code", "known_error": "In our tests on eleven compounds of Cr to Ni, VASP's U, which acts on other orbitals than our DFT code's, gave the d states 1 to 9 points more of the valence edge, in one made the lowest empty state another band's, and moved the d states' centre up by up to 0.4 eV and the anion's p down by up to 0.6 in the five where those were compared, while another choice of orbitals often changes a share by 10 to 60% of itself."}, "notes": ["Our DFT code projects the states on free atoms' orbitals, made orthogonal by Löwdin's method, and our own script averages over energy, so counts and shares are approximate.", "A shell's centre is the mean energy of the middle 80% of its filled states, over all its element's atoms, and its marks are the means around their 10% and 90% points. Its count includes its share of the bonds, so a formally empty shell has one too.", "What a shell has below the lowest energy that is counted, as in the 2s bands of N, O and F, is left out, so its count can be short.", "Energies are from the valence-band top, and states are counted down to −12 eV. A shell may have gaps between its marks, so its centre is a mean and needn't be a level. Weight in a distant band can pull a mark far out, and the centre too.", "The U lowers the filled states of the shell that it acts on and raises the empty ones, so these figures depend on its size.", "The shares of the highest filled and the lowest empty state are means over any states that are degenerate with them. Those within 0.3 eV can differ, since a flatter band nearby can outweigh that state.", "The rest of the states lies in shells that aren't named, such as most elements' outer s, or in no orbital, as between the atoms. Most metals' empty p shells aren't projected on, so their neighbours' counts and shares take in part of that weight.", "The d shell of Sc is wide enough to take in part of the neighbours' states, so its weight in the filled states can be too high.", "The remaining notes are on the crystal's structure and ground state.", "In our tests on oxides, the gap in r²SCAN with a U missed measured ones by 0.5 eV on average, and was about as often too wide as too narrow.", "r²SCAN+U can choose the wrong magnetic order, or give one to a crystal that really has none."], "caution": "The crystal's structure or ground state is in some doubt; see the notes after the results.", "structure": {"cell": {"a": 5.838, "c": 11.18}, "sites": [["Mn", "6c", 0.3331, 0, 0], ["Sc", "2a", 0, 0, 0.2247], ["Sc", "4b", "1/3", "2/3", 0.2703], ["O", "2a", 0, 0, 0.0319], ["O", "4b", "1/3", "2/3", 0.4736], ["O", "6c", 0.3017, 0, 0.832], ["O", "6c", 0.366, 0, 0.1671]], "relaxed_in": "r²SCAN+U (U = 1.7 eV on Mn)", "starting_structure": "a calculated one from the Materials Project"}, "values": {"filled_shells": {"Mn 3d": {"electrons_per_atom": 4.9, "centre_eV": -3.33, "lower_mark_eV": -5.6, "upper_mark_eV": -0.7}, "Sc 3d": {"electrons_per_atom": 1.1, "centre_eV": -3.42, "lower_mark_eV": -5.3, "upper_mark_eV": -1.5}, "O 2p": {"electrons_per_atom": 5.0, "centre_eV": -3.2, "lower_mark_eV": -5.3, "upper_mark_eV": -1.2}}, "shares_within_0.3_eV_of_the_valence_band_top_percent": {"O 2p": 48, "Mn 3d": 48, "Sc 3d": 1, "the rest": 3}, "shares_within_0.3_eV_of_the_conduction_band_bottom_percent": {"Mn 3d": 55, "O 2p": 23, "Sc 3d": 4, "the rest": 18}, "shares_of_the_highest_filled_state_percent": {"Mn 3d": 53, "O 2p": 43, "Sc 3d": 1, "the rest": 3}, "shares_of_the_lowest_empty_state_percent": {"Mn 3d": 58, "O 2p": 18, "Sc 3d": 6, "the rest": 18}, "other_spins_edge_below_the_valence_band_top_eV": 0.52, "other_spins_edge_above_the_conduction_band_bottom_eV": 0.59, "top_and_bottom_have_opposite_spins": false}, "ground_state": {"method": "r²SCAN+U", "program": "our DFT code", "energy_above_hull_meV_per_atom": 0, "magnetic_order": "ferrimagnetic"}, "notes_on_the_results": {"notes": ["The remaining notes are on the crystal's structure and ground state.", "The electrons with a U may settle in several states, and this is the lowest that a search found in this cell."]}, "run_times": {"this_property": ["Our DFT code, r²SCAN+U single point with density of states (30 atoms, 75 k-points, 605-point k-mesh for the density of states, spin-polarised): 2.7 min on 16 vCPUs (AMD EPYC)."]}}